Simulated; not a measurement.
{"formula": "Li2SrI4", "space_group": "C2/m", "property": "effective masses", "method": {"name": "r²SCAN+rVV10 without spin–orbit coupling or phonons, as the bare bands' conductivity masses, averaged over each edge's carriers at 300 K", "program": "The DFT code and BoltzTraP2 26.3.1", "known_error": "In our tests against HSE06 with spin–orbit coupling, r²SCAN's mean masses were 8% off for the electrons of 12 semiconductors and 13% off for the holes of nine, which were mostly too light."}, "notes": ["A carrier's mass is the harmonic mean over directions.", "The distance to the next band is the least at one k-point, among the states within 0.1 eV of the edge.", "Spin–orbit coupling on its heavy atoms can change the masses markedly.", "Coordinates of k are in the reciprocal axes of the conventional cell.", "The remaining notes are on the crystal's structure and ground state.", "The gap of a halide in r²SCAN+rVV10 is typically 25 to 35% too narrow, by our tests.", "With spin–orbit coupling a gap in r²SCAN+rVV10 is usually too narrow, so it needn't be nearer the real one than the gap without."], "structure": {"cell": {"a": 14.911, "b": 4.768, "c": 7.691, "beta": 103.32}, "sites": [["Li", "4i", 0.3173, 0, 0.4064], ["Sr", "2a", 0, 0, 0], ["I", "4i", 0.1292, 0, 0.411], ["I", "4i", 0.3696, 0, 0.0907]], "relaxed_in": "r²SCAN+rVV10", "starting_structure": "a calculated one from the Alexandria database"}, "values": {"electron_mass_mₑ": 0.68, "electron_masses_by_direction_mₑ": {"along b": 0.4, "at 13° from a": 0.65, "at 13° from the normal to the ab plane": 3.2}, "electron_density_of_states_mass_mₑ": 0.87, "effective_density_of_conduction_states_at_300_K_per_cm3": 2e+19, "conduction_bottom_at": "zone-boundary point k = (1, 0, 0)", "distance_to_the_next_conduction_band_eV": 0.54, "hole_mass_mₑ": 1.4, "hole_masses_by_direction_mₑ": {"at 2° from the normal to the bc plane": 0.74, "along b": 1.6, "at 2° from c": 5.6}, "hole_density_of_states_mass_mₑ": 1.6, "effective_density_of_valence_states_at_300_K_per_cm3": 5.2e+19, "valence_top_at": "Γ", "distance_to_the_next_valence_band_eV": 0.2}, "ground_state": {"method": "r²SCAN+rVV10", "program": "dft", "energy_above_hull_meV_per_atom": 26, "magnetic_order": "none"}, "run_times": {"this_property": ["r²SCAN+rVV10 single point with band energies, 2 runs (7 atoms, 36 k-points): 10 s (bands at 19 k-points) and 18 s (bands at 64 k-points) on 4 vCPUs (Intel Xeon).", "r²SCAN+rVV10 single point with band energies, 4 runs (7 atoms, 36 k-points): from 9 s (bands at 288 k-points) to 12 s (bands at 320 k-points) on 16 vCPUs (AMD EPYC), summing to 41 s.", "BoltzTraP2, band interpolation and Boltzmann transport (7 atoms, 6 bands, 586 irreducible k-points): 28 s on 4 vCPUs (Intel Xeon).", "Together these used 15 vCPU-minutes."]}}